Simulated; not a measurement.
{"formula": "Y2Pd3Al9", "space_group": "C2/c", "property": "plasma frequency and Fermi velocity", "method": {"name": "r²SCAN", "program": "The DFT code and BoltzTraP2 26.3.1", "known_error": "In our tests on 28 metals, its plasma frequencies missed the measured ones by 13% in the median and were mostly too high, most of all in the magnets Fe and FeSn, at 1.7 and 2.6 times the measured."}, "notes": ["BoltzTraP2 interpolated the bands from 2452 irreducible k-points. The sums over the Fermi surface are at 300 K, without spin–orbit coupling. The plasma frequency is Drude's, unscreened. All electrons are taken to have one mean free path λ, which isn't calculated. Correlations that make electrons heavier are left out."], "structure": {"cell": {"a": 13.266, "b": 7.615, "c": 10.386, "beta": 115.05}, "sites": [["Y", "8f", 0.1696, 0.0841, 0.2499], ["Pd", "4c", 0.25, 0.25, 0], ["Pd", "8f", 0.0859, 0.2415, 0.5002], ["Al", "4e", 0, 0.373, 0.25], ["Al", "8f", 0.0585, 0.0841, 0.9246], ["Al", "8f", 0.1028, 0.3162, 0.7477], ["Al", "8f", 0.1014, 0.4154, 0.0551], ["Al", "8f", 0.2245, 0.4174, 0.4274]], "relaxed_in": "r²SCAN", "starting_structure": "a calculated one from the Alexandria database"}, "values": {"plasma_frequency_eV": 1.88, "rms_fermi_velocity_1e5_m_per_s": 2.28, "resistivity_times_mean_free_path_1e-16_ohm_m2": 34.4, "lowest_plasma_frequency_eV": 1.73, "highest_plasma_frequency_eV": 2.1, "resistivity_times_mean_free_path_along_best_axis_1e-16_ohm_m2": 28.7, "resistivity_times_mean_free_path_along_worst_axis_1e-16_ohm_m2": 39.2}, "ground_state": {"method": "r²SCAN", "program": "dft", "energy_above_hull_meV_per_atom": 15, "magnetic_order": "none"}, "notes_on_the_results": {"notes": ["The plasma frequency is 2.10 eV at 15° from the normal to the ab plane, 1.79 at 15° from a and 1.73 along b, with a root mean square of 1.88. On their own k-mesh, these sums have 0.44 states per eV and atom at the Fermi level.", "The resistivity times λ is 28.7 × 10⁻¹⁶ Ω m² at 12° from the normal to the ab plane, 37.2 at 12° from a and 39.2 along b, with a harmonic mean of 34.4."]}, "run_times": {"this_property": ["r²SCAN single point with band energies, 16 runs (28 atoms, 100 k-points): from 18 s (bands at 55 k-points) to 60 s (bands at 320 k-points) on 16 vCPUs (AMD EPYC), summing to 11 min.", "BoltzTraP2, band interpolation and Boltzmann transport, 5 runs (28 atoms, 9 bands): from 2 s (55 irreducible k-points) to 29 s (2,452 irreducible k-points) on 4 vCPUs (AMD EPYC), summing to 43 s.", "Together these used 3.1 vCPU-hours."]}}